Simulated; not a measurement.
{"formula": "SrYCuTe3", "space_group": "P2_1/m", "property": "orbital make-up of the electronic states", "method": {"name": "r²SCAN+rVV10, with Löwdin's projections of the states", "program": "our DFT code", "known_error": "In our tests on 61 crystals, our DFT code and VASP agreed within 0.05 eV on a centre and 1 point on a share nine times in ten, but another choice of orbitals often changes a share by 10 to 60% of itself, and typically moves a centre by 0.1 eV, or by 0.3 for an early metal's d and 0.7 for a metal's p."}, "notes": ["Our DFT code projects the states on free atoms' orbitals, made orthogonal by Löwdin's method, and our own script averages over energy, so counts and shares are approximate.", "A shell's centre is the mean energy of the middle 80% of its filled states, over all its element's atoms, and its marks are the means around their 10% and 90% points. Its count includes its share of the bonds, so a formally empty shell has one too.", "Energies are from the valence-band top, and states are counted down to −12 eV, or −17 for Y 4d, Te 5s and Te 5p. A shell may have gaps between its marks, so its centre is a mean and needn't be a level. Weight in a distant band can pull a mark far out, and the centre too.", "The shares of the highest filled and the lowest empty state are means over any states that are degenerate with them. Those within 0.3 eV can differ, since a flatter band nearby can outweigh that state.", "The rest of the states lies in shells that aren't named, such as most elements' outer s, or in no orbital, as between the atoms. Most metals' empty p shells aren't projected on, so their neighbours' counts and shares take in part of that weight.", "The empty d shell of Sr is projected on for the shares, and not for the counts.", "The d shells of Sr and Y are wide enough to take in part of the neighbours' states, so their weight in the filled states can be too high.", "These states are calculated without spin–orbit coupling, which would split Te 5p.", "The remaining notes are on the crystal's structure and ground state.", "r²SCAN+rVV10 puts Cu's and Ag's filled d levels too high, so such a compound's gap is typically 0.6 to 1.1 eV too narrow, and can close."], "caution": "The crystal's structure or ground state is in some doubt; see the notes after the results.", "structure": {"cell": {"a": 9.071, "b": 4.318, "c": 9.628, "beta": 103.74}, "sites": [["Sr", "2e", 0.1855, 0.25, 0.2452], ["Y", "2e", 0.674, 0.25, 0.1634], ["Cu", "2e", 0.0746, 0.25, 0.5771], ["Te", "2e", 0.0977, 0.25, 0.8629], ["Te", "2e", 0.5643, 0.25, 0.8312], ["Te", "2e", 0.7756, 0.25, 0.484]], "relaxed_in": "r²SCAN+rVV10", "starting_structure": "a calculated one from the Open Quantum Materials Database"}, "values": {"filled_shells": {"Y 4d": {"electrons_per_atom": 1.9, "centre_eV": null, "lower_mark_eV": null, "upper_mark_eV": -1.4}, "Cu 3d": {"electrons_per_atom": 9.9, "centre_eV": -2.24, "lower_mark_eV": -3.4, "upper_mark_eV": -1.1}, "Te 5s": {"electrons_per_atom": 1.8, "centre_eV": -11.17, "lower_mark_eV": -11.6, "upper_mark_eV": -9.7}, "Te 5p": {"electrons_per_atom": 4.9, "centre_eV": -2.74, "lower_mark_eV": -4.3, "upper_mark_eV": -1.0}}, "shares_within_0.3_eV_of_the_valence_band_top_percent": {"Te 5p": 57, "Cu 3d": 32, "Sr 4d": 4, "Y 4d": 4, "the rest": 2}, "shares_within_0.3_eV_of_the_conduction_band_bottom_percent": {"Y 4d": 62, "Sr 4d": 23, "Te 5p": 8, "Cu 3d": 1, "the rest": 6}, "shares_of_the_highest_filled_state_percent": {"Te 5p": 61, "Cu 3d": 31, "Sr 4d": 4, "Y 4d": 3, "the rest": 1}, "shares_of_the_lowest_empty_state_percent": {"Y 4d": 61, "Sr 4d": 23, "Te 5p": 7, "Cu 3d": 2, "the rest": 6}}, "ground_state": {"method": "r²SCAN+rVV10", "program": "our DFT code", "energy_above_hull_meV_per_atom": 15, "magnetic_order": "none"}, "notes_on_the_results": {"notes": ["Part of Y 4d lies far down, among the s bands, which pull its lower mark down to −9.6 eV, and can pull its centre too, which comes out at −3.29 eV, so neither is given as a value.", "The remaining notes are on the crystal's structure and ground state.", "The crystal's relaxation moved far from the starting structure.", "The crystal lies 15 meV per atom above another structure of this formula, one from our own calculations in space group Cmcm."]}, "run_times": {"this_property": ["Our DFT code, r²SCAN+rVV10 single point with density of states, 2 runs (12 atoms, 84 k-points, 546-point k-mesh for the density of states): 27 to 69 s each on 16 vCPUs.", "Of these, the runs added for the analysis of the shells (methods run: r²SCAN+rVV10) used 7.2 vCPU-minutes.", "Of these, the runs added for the analysis of the band edges (methods run: r²SCAN+rVV10) used 18 vCPU-minutes.", "A calculation may also rest on runs that weren't added for it."]}}